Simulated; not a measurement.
{"formula": "CrB4", "space_group": "Pnnm", "property": "surface energy and work function", "of": {"face": "(0 1 0)", "termination": "B, with B at 0.27 Å and Cr at 0.98 Å beneath it as cut"}, "method": {"name": "r²SCAN on a slab", "program": "dft", "known_error": "In our r²SCAN tests, work functions were 0.2 eV too low on average and up to 0.7 (37 faces of 16 crystals), and five elements' mean surface energies within 21% of measurement; compounds' are untested."}, "notes": ["The slab has no spin, so any moment that Cr would take up at the face is left out.", "The surface stress is rough: in our test on one face of a metal, it went from 0.8 to 1.9 N/m with the mesh and the thickness.", "The slab is bare and stoichiometric. A learned potential (PET-OMat) chose its cut and starting positions, from which r²SCAN relaxed it. A reconstruction may have been missed, and no other thickness was tried."], "structure": {"cell": {"a": 4.705, "b": 5.445, "c": 2.846}, "sites": [["Cr", "2a", 0, 0, 0], ["B", "4g", 0.1633, 0.3683, 0], ["B", "4g", 0.2256, 0.6804, 0]], "relaxed_in": "r²SCAN", "starting_structure": "a calculated one from the Materials Project", "slab": {"atoms": 60, "thickness_A": 16.3, "surface_cell": {"a": 5.5, "b": 5.5, "gamma": 62.3}}}, "values": {"surface_energy_J_per_m2": 3.48, "work_function_eV": 5.51, "tensile_surface_stress_averaged_over_directions_N_per_m": 4.7, "outer_atoms_move_out_from_slab_middle_A": {"B": 0.01}}, "ground_state": {"method": "r²SCAN", "program": "dft", "energy_above_hull_meV_per_atom": 0, "magnetic_order": "none"}, "notes_on_the_results": {"notes": ["Relaxing forms new B–B bonds of 1.78 Å in place of severed ones, and doubles the face's cell.", "The cut breaks 29.9 B–B (1.83 Å) and 29.9 Cr–B (2.04 to 2.15 Å) bonds per nm², for the two new faces together."]}, "run_times": {"this_property": ["The learned potential PET-OMat, screening and relaxations of candidate slabs, 3 runs (at most 112 atoms): from 58 s (1 face) to 6.0 min (14 faces) on 16 vCPUs (AMD EPYC), summing to 8.3 min.", "r²SCAN relaxation in a fixed cell, 4 runs (cell with vacuum): from 2.4 min (30 atoms, 91 k-points, 13 steps) to 7.3 min (60 atoms, 49 k-points, 5 steps) on 16 vCPUs, summing to 18 min.", "r²SCAN single point, 8 runs: from 7 s (20 atoms, 1,200 k-points) to 84 s (60 atoms, 100 k-points, cell with vacuum) on 16 vCPUs, summing to 4.3 min.", "Together these used 8.1 vCPU-hours.", "These runs were for 4 cuts of its faces together."]}}